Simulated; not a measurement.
{"formula": "MnSiN2", "space_group": "Pna2_1", "property": "lattice thermal conductivity", "of": {"temperature_K": 300}, "method": {"name": "the phonons' Boltzmann equation with three-phonon, four-phonon and isotope scattering but none by spins, and wave-like tunnelling between branches, on forces from r²SCAN", "program": "The DFT code, phono3py 4.13 and FourPhonon 1.3, with our own scripts for the force constants", "known_error": "In our test of r²SCAN near 300 K on 44 crystals that are bonded in three dimensions, it lay typically 13% above single crystals' measured values and 50% above polycrystals', and one in ten was off by a factor of 2. None of those was a metal or a magnet, or held hydrogen."}, "notes": ["The crystal is taken as perfectly ordered, and any mixing of its elements on one kind of site, as in a solid solution, would usually lower the conductivity, and greatly if their masses differ widely.", "The conductivity is a mean over directions, for the perfect lattice as it is at 0 K, whether or not that survives to this temperature.", "The force constants were fitted to the forces in 86 randomly displaced supercells, with Born charges found by perturbation theory with PBEsol+U, on the crystal as relaxed in that, with a U of 3.9 eV on Mn.", "The forces are those of the antiferromagnetic state that was calculated, at 0 K. Heat that the spins carry is left out, and so is their scattering of phonons. That scattering would lower the lattice's part, above all where the spins are disordered. In our test at 300 K, MnF₂, MnO and MnTe, and NiO and Fe₂O₃ with a U, came out at 0.7 to 1.4 times their measured conductivities, but Cr₂O₃ at 3.4 times.", "The strongest bonds set the cubic forces' share, which says little of a loosely held atom.", "The carriers' medians are weighted by the heat that each mode carries, and that of the free path needn't be the product of the other two. These medians follow whichever modes still carry the heat, so more scattering can raise them.", "Branches are counted from the lowest at each wavevector.", "The phonons' mesh has 441 wavevectors, and a listed mode's share of the heat is that of all its equivalent wavevectors together. The modes nearest Γ also stand for the longer waves that the mesh misses, so their shares, and those of the lowest frequencies, depend on the mesh.", "The grains' walls are taken to scatter every phonon. The values by axis within one grain have the bulk crystal's tunnelling.", "The heat capacity and the diffusivity too are the vibrations' alone.", "Wavevectors q are in the reciprocal axes of the conventional cell.", "The remaining notes are on the crystal's structure and ground state.", "A real form can lie above another if it is made at high pressure or temperature. DFT can also misrank two forms, as r²SCAN puts rutile above anatase, and hcp Co above bcc.", "r²SCAN can choose the wrong magnetic order, or give one to a crystal that really has none."], "caution": "The crystal's structure or ground state is in some doubt; see the notes after the results.", "structure": {"cell": {"a": 5.234, "b": 6.446, "c": 5.074}, "sites": [["Mn", "4a", 0.077, 0.1252, 0], ["Si", "4a", 0.0692, 0.6249, 0.0028], ["N", "4a", 0.0511, 0.5926, 0.3441], ["N", "4a", 0.1112, 0.1579, 0.413]], "relaxed_in": "r²SCAN", "starting_structure": "a measured one from the Crystallography Open Database"}, "values": {"conductivity_W_per_m_K": 43, "conductivity_by_axis_W_per_m_K": {"a": 44, "b": 41, "c": 45}, "isotopically_pure_conductivity_W_per_m_K": 43, "conductivity_in_100_nm_grains_W_per_m_K": 11, "conductivity_by_axis_within_one_100_nm_grain_W_per_m_K": {"a": 11, "b": 12, "c": 11}, "frequency_below_which_heat_is_carried_in_100_nm_grains_cm-1": {"50%": 111, "90%": 356}, "percent_of_heat_by_the_lowest_three_branches_in_100_nm_grains": 70, "lattice_thermal_diffusivity_mm2_per_s": 17, "isochoric_heat_capacity_MJ_per_m3_K": 2.5, "heat_carriers": {"median_free_path_nm": 500, "median_speed_km_per_s": 4.3, "median_lifetime_ps": 92, "percent_of_heat_capacity_that_carries_half_the_heat": 0.44}, "frequency_below_which_heat_is_carried_cm-1": {"50%": 75, "90%": 129}, "percent_of_heat_by_frequency_cm-1": {"0 to 40": 13, "40 to 60": 17, "60 to 80": 27, "80 to 100": 21, "100 to 120": 10, "120 to 140": 5, "140 to 160": 1, "160 to 180": 1, "180 to 200": 1, "over 200": 4}, "percent_of_heat_by_branch": {"1": 37, "2": 30, "3": 24, "4": 1, "5": 0, "6": 0, "7 to 48": 7}, "modes_that_carry_the_most_heat": [{"branch": 3, "at": "q = (1/7, 0, 0)", "equivalent_wavevectors": 2, "frequency_cm-1": 75, "speed_km_per_s": 7.8, "lifetime_ps": 140, "percent_of_heat": 4.7}, {"branch": 1, "at": "q = (1/7, 1/7, 1/9)", "equivalent_wavevectors": 8, "frequency_cm-1": 62, "speed_km_per_s": 4.3, "lifetime_ps": 140, "percent_of_heat": 3.7}, {"branch": 3, "at": "q = (0, 0, 1/9)", "equivalent_wavevectors": 2, "frequency_cm-1": 68, "speed_km_per_s": 8.9, "lifetime_ps": 110, "percent_of_heat": 3.6}, {"branch": 3, "at": "q = (1/7, 0, 1/9)", "equivalent_wavevectors": 4, "frequency_cm-1": 94, "speed_km_per_s": 7.6, "lifetime_ps": 71, "percent_of_heat": 3.4}, {"branch": 1, "at": "q = (0, 0, 1/9)", "equivalent_wavevectors": 2, "frequency_cm-1": 30, "speed_km_per_s": 4.1, "lifetime_ps": 440, "percent_of_heat": 3.1}, {"branch": 3, "at": "q = (0, 1/7, 0)", "equivalent_wavevectors": 2, "frequency_cm-1": 63, "speed_km_per_s": 8.4, "lifetime_ps": 100, "percent_of_heat": 3.1}, {"branch": 3, "at": "q = (0, 1/7, 1/9)", "equivalent_wavevectors": 4, "frequency_cm-1": 89, "speed_km_per_s": 8.1, "lifetime_ps": 60, "percent_of_heat": 2.9}, {"branch": 2, "at": "q = (1/7, 1/7, 1/9)", "equivalent_wavevectors": 8, "frequency_cm-1": 66, "speed_km_per_s": 4.7, "lifetime_ps": 91, "percent_of_heat": 2.9}], "heat_capacity_weighted_anharmonic_linewidth_percent_of_frequency": 0.64, "cubic_forces_at_classical_thermal_displacements_percent_of_harmonic": 13, "four_phonon_percent_of_heat_carrying_phonons_scattering": 5, "tunnelling_percent_of_conductivity": 0}, "ground_state": {"method": "r²SCAN", "program": "dft", "energy_above_hull_meV_per_atom": 7, "magnetic_order": "antiferromagnetic"}, "notes_on_the_results": {"notes": ["The conductivity would be 5% higher without four-phonon scattering, and unchanged in the relaxation-time approximation.", "Our own correction for the longest sound waves, which phono3py's mesh samples poorly, gives 21% of the conductivity.", "By the fitted force constants, the lowest optical mode at Γ is 141 cm⁻¹, moving the atoms mostly along b, with 78% of its kinetic energy on Mn and 15% on N; and the lowest mode of the waves that double the cell, at q = (0, 1/2, 0), is 111 cm⁻¹, moving the atoms mostly along c, with 65% of its kinetic energy on Mn, 18% on Si and 17% on N.", "A separate calculation of its harmonic spectrum, by frozen waves, found no imaginary mode at its own wavevectors.", "The remaining notes are on the crystal's structure and ground state.", "The crystal lies 7 meV per atom above another structure of this formula, one from our own calculations in space group I-42d.", "Without a U, the gap in r²SCAN of a compound with moments on an open d shell can be several times too narrow."]}, "run_times": {"this_property": ["Drawing of randomly displaced supercells: 2 s on 4 vCPUs (AMD EPYC).", "r²SCAN single point, 90 runs (spin-polarised): from 11 s (64 atoms, 3 k-points) to 43 s (48 atoms, 18 k-points) on 16 vCPUs (AMD EPYC), summing to 31 min.", "PBEsol+U single point (16 atoms, 72 k-points, spin-polarised): 17 s on 4 vCPUs (AMD EPYC).", "PBEsol+U single point (16 atoms, 200 k-points, spin-polarised): 16 s on 16 vCPUs (AMD EPYC).", "PBEsol+U relaxation (16 atoms, 72 k-points, spin-polarised, 6 steps): 13 s on 16 vCPUs (AMD EPYC).", "PBEsol+U single point with band energies, 2 runs (16 atoms, 200 k-points, spin-polarised): 17 s (bands at 20 k-points) and 28 s (bands at 130 k-points) on 16 vCPUs (AMD EPYC).", "PBEsol+U DFPT permittivity and Born charges with their ground state (16 atoms, 72 k-points, 288-point k-mesh for the field's response in a reduced basis, 640-point k-mesh for the sum of the electric susceptibility, spin-polarised): 4.0 min on 16 vCPUs (AMD EPYC).", "phono3py and FourPhonon, phonon Boltzmann transport with three-phonon scattering and randomly sampled four-phonon processes, after a fit of force constants to given forces (16 atoms, 441 three-phonon q-points): 2.9 min on 16 vCPUs (Intel Xeon).", "Together these used 10 vCPU-hours."]}}